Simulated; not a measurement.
{"material": "P in Ru", "family": "solutes and basal stacking faults in ruthenium and titanium", "design": {"metal": "Ru", "solute": "P"}, "subject": "A solute's effect on the basal stacking fault I₂ of an hcp metal", "method": "The DFT code: r²SCAN with PAW at 420 eV and Gaussian smearing of 0.2 eV, extrapolated to none. Periodic stacks of six basal layers of four atoms, with and without the intrinsic fault I₂, have their atoms relaxed in a fixed cell, on a mesh of 17×17×6 k-points in Ru and 15×15×6 in Ti. A solute's volume comes from the stress in a crystal of 96 atoms, which the learned potential PET-OMat (for Ru) or PET-MAD (for Ti) relaxes first. V, Cr, Mn, Fe and Co are given a starting spin. If that potential finds that a rattle lowers any stack with the solute, all four start from its rattled minima, on a coarser mesh.", "check_against_measurements": {"summary": "No measured slope was found for any hcp metal, so the checks are on others. Five solutes' slopes in Cu and Ag were off by 60% of their size, and the ratio between two pure fcc metals' faults by about 30%. A sixth slope, of Mg in Al (Kritzinger 1967), whose measured change is within its own error, was missed by 36 mJ/m² for each at.%. The one hcp metal with a measured fault, Co, came out with the wrong sign (−75 mJ/m², against 27, Korner 1983), and so isn't offered.", "properties": {"slope of the stacking-fault energy": {"bar": "unchecked", "least_change_taken_as_resolved": "20 mJ/m² per at.%"}}}, "limits": "All is at 0 K. The solute takes the place of a metal atom and lies at random, so it doesn't gather at the fault, and whether it would dissolve or precipitate isn't tested. Each solute has six images of itself two bond lengths away in its layer, with their spins parallel, and the slope is that between 0 and 4.2 at.%. A solute with spin starts from one state in each cell, and no lower one is sought.", "values": [{"property": "volume that one dissolved atom adds", "value": -1.384, "unit": "Å³"}, {"property": "stacking-fault energy of the pure metal", "value": 702.062, "unit": "mJ/m²"}, {"property": "slope of the stacking-fault energy", "value": -47.638, "unit": "mJ/m² per at.%"}], "report": "Ru is hcp here, with a = 2.704 Å, c = 4.262 Å and a bulk modulus of 339 GPa.\nIn the grain, P (in place of one Ru, 12 neighbours at 2.63–2.72 Å and the next at 3.79) changes the volume by -1.38 Å³, or -10% of one Ru atom's. The learned potential PET-OMat relaxed that cell, and r²SCAN relaxed it further.\nAt 0 K, the intrinsic stacking fault of pure Ru costs 702.1 mJ/m². With P as a quarter of the first, second or third layer from the fault, it costs 314.3, 520.8 or 675.6. Their mean, 503.6, stands for a random solution of 4.2 at.%, at that solution's own volume, so each at.% changes the fault's energy by -47.64 mJ/m².\nIn the learned potential PET-OMat a rattle lowers at least one of the stacks with P, so DFT relaxed all four from that potential's rattled minima. P ends 0.39 Å from the centre of its neighbours with no fault, and 0.02, 0.36 and 0.36 Å with one.", "cells": [{"cell": "clean grain", "k_mesh": [5, 5, 5], "energy_eV": -565507.420461315, "stress_GPa": [[-0.1759, 0.0, -0.0], [0.0, -0.1759, -0.0], [-0.0, -0.0, -0.1115]], "total_site_moment_bohr_magnetons": 0.0, "start_made_by": "the ideal lattice", "start_angstrom": {"symbols": ["Ru", "Ru", "Ru", "Ru", "Ru", "Ru", "Ru", "Ru", "Ru", "Ru", "Ru", "Ru", "Ru", "Ru", "Ru", "Ru", "Ru", "Ru", "Ru", "Ru", "Ru", "Ru", "Ru", "Ru", "Ru", "Ru", "Ru", "Ru", "Ru", "Ru", "Ru", "Ru", "Ru", "Ru", "Ru", "Ru", "Ru", "Ru", "Ru", "Ru", "Ru", "Ru", "Ru", "Ru", "Ru", "Ru", "Ru", "Ru", "Ru", "Ru", "Ru", "Ru", "Ru", "Ru", "Ru", "Ru", "Ru", "Ru", "Ru", "Ru", "Ru", "Ru", "Ru", "Ru", "Ru", "Ru", "Ru", "Ru", "Ru", "Ru", "Ru", "Ru", "Ru", "Ru", "Ru", "Ru", "Ru", "Ru", "Ru", "Ru", "Ru", "Ru", "Ru", "Ru", "Ru", "Ru", "Ru", "Ru", "Ru", "Ru", "Ru", "Ru", "Ru", "Ru", "Ru", "Ru"], "cell": [[10.8148, 0.0, 0.0], [-5.4074, 9.365892, 0.0], [0.0, 0.0, 12.7848]], "positions": [[0.0, 0.0, 0.0], [0.0, 1.560982, 2.1308], [0.0, 0.0, 4.2616], [0.0, 1.560982, 6.3924], [0.0, 0.0, 8.5232], [0.0, 1.560982, 10.654], [-1.35185, 2.341473, 0.0], [-1.35185, 3.902455, 2.1308], [-1.35185, 2.341473, 4.2616], [-1.35185, 3.902455, 6.3924], [-1.35185, 2.341473, 8.5232], [-1.35185, 3.902455, 10.654], [-2.7037, 4.682946, 0.0], [-2.7037, 6.243928, 2.1308], [-2.7037, 4.682946, 4.2616], [-2.7037, 6.243928, 6.3924], [-2.7037, 4.682946, 8.5232], [-2.7037, 6.243928, 10.654], [-4.05555, 7.024419, 0.0], [-4.05555, 8.585401, 2.1308], [-4.05555, 7.024419, 4.2616], [-4.05555, 8.585401, 6.3924], [-4.05555, 7.024419, 8.5232], [-4.05555, 8.585401, 10.654], [2.7037, 0.0, 0.0], [2.7037, 1.560982, 2.1308], [2.7037, 0.0, 4.2616], [2.7037, 1.560982, 6.3924], [2.7037, 0.0, 8.5232], [2.7037, 1.560982, 10.654], [1.35185, 2.341473, 0.0], [1.35185, 3.902455, 2.1308], [1.35185, 2.341473, 4.2616], [1.35185, 3.902455, 6.3924], [1.35185, 2.341473, 8.5232], [1.35185, 3.902455, 10.654], [0.0, 4.682946, 0.0], [0.0, 6.243928, 2.1308], [0.0, 4.682946, 4.2616], [0.0, 6.243928, 6.3924], [0.0, 4.682946, 8.5232], [0.0, 6.243928, 10.654], [-1.35185, 7.024419, 0.0], [-1.35185, 8.585401, 2.1308], [-1.35185, 7.024419, 4.2616], [-1.35185, 8.585401, 6.3924], [-1.35185, 7.024419, 8.5232], [-1.35185, 8.585401, 10.654], [5.4074, 0.0, 0.0], [5.4074, 1.560982, 2.1308], [5.4074, 0.0, 4.2616], [5.4074, 1.560982, 6.3924], [5.4074, 0.0, 8.5232], [5.4074, 1.560982, 10.654], [4.05555, 2.341473, 0.0], [4.05555, 3.902455, 2.1308], [4.05555, 2.341473, 4.2616], [4.05555, 3.902455, 6.3924], [4.05555, 2.341473, 8.5232], [4.05555, 3.902455, 10.654], [2.7037, 4.682946, 0.0], [2.7037, 6.243928, 2.1308], [2.7037, 4.682946, 4.2616], [2.7037, 6.243928, 6.3924], [2.7037, 4.682946, 8.5232], [2.7037, 6.243928, 10.654], [1.35185, 7.024419, 0.0], [1.35185, 8.585401, 2.1308], [1.35185, 7.024419, 4.2616], [1.35185, 8.585401, 6.3924], [1.35185, 7.024419, 8.5232], [1.35185, 8.585401, 10.654], [8.1111, 0.0, 0.0], [8.1111, 1.560982, 2.1308], [8.1111, 0.0, 4.2616], [8.1111, 1.560982, 6.3924], [8.1111, 0.0, 8.5232], [8.1111, 1.560982, 10.654], [6.75925, 2.341473, 0.0], [6.75925, 3.902455, 2.1308], [6.75925, 2.341473, 4.2616], [6.75925, 3.902455, 6.3924], [6.75925, 2.341473, 8.5232], [6.75925, 3.902455, 10.654], [5.4074, 4.682946, 0.0], [5.4074, 6.243928, 2.1308], [5.4074, 4.682946, 4.2616], [5.4074, 6.243928, 6.3924], [5.4074, 4.682946, 8.5232], [5.4074, 6.243928, 10.654], [4.05555, 7.024419, 0.0], [4.05555, 8.585401, 2.1308], [4.05555, 7.024419, 4.2616], [4.05555, 8.585401, 6.3924], [4.05555, 7.024419, 8.5232], [4.05555, 8.585401, 10.654]]}, "relaxed_by_dft_angstrom": {"symbols": ["Ru", "Ru", "Ru", "Ru", "Ru", "Ru", "Ru", "Ru", "Ru", "Ru", "Ru", "Ru", "Ru", "Ru", "Ru", "Ru", "Ru", "Ru", "Ru", "Ru", "Ru", "Ru", "Ru", "Ru", "Ru", "Ru", "Ru", "Ru", "Ru", "Ru", "Ru", "Ru", "Ru", "Ru", "Ru", "Ru", "Ru", "Ru", "Ru", "Ru", "Ru", "Ru", "Ru", "Ru", "Ru", "Ru", "Ru", "Ru", "Ru", "Ru", "Ru", "Ru", "Ru", "Ru", "Ru", "Ru", "Ru", "Ru", "Ru", "Ru", "Ru", "Ru", "Ru", "Ru", "Ru", "Ru", "Ru", "Ru", "Ru", "Ru", "Ru", "Ru", "Ru", "Ru", "Ru", "Ru", "Ru", "Ru", "Ru", "Ru", "Ru", "Ru", "Ru", "Ru", "Ru", "Ru", "Ru", "Ru", "Ru", "Ru", "Ru", "Ru", "Ru", "Ru", "Ru", "Ru"], "cell": [[10.8148, 0.0, 0.0], [-5.4074, 9.365892, 0.0], [0.0, 0.0, 12.7848]], "positions": [[-0.0, -0.0, -0.0], [0.0, 1.560982, 2.1308], [-0.0, -0.0, 4.2616], [0.0, 1.560982, 6.3924], [-0.0, -0.0, 8.5232], [0.0, 1.560982, 10.654], [-1.35185, 2.341473, -0.0], [-1.35185, 3.902455, 2.1308], [-1.35185, 2.341473, 4.2616], [-1.35185, 3.902455, 6.3924], [-1.35185, 2.341473, 8.5232], [-1.35185, 3.902455, 10.654], [-2.7037, 4.682946, -0.0], [-2.7037, 6.243928, 2.1308], [-2.7037, 4.682946, 4.2616], [-2.7037, 6.243928, 6.3924], [-2.7037, 4.682946, 8.5232], [-2.7037, 6.243928, 10.654], [-4.05555, 7.024419, -0.0], [-4.05555, 8.585401, 2.1308], [-4.05555, 7.024419, 4.2616], [-4.05555, 8.585401, 6.3924], [-4.05555, 7.024419, 8.5232], [-4.05555, 8.585401, 10.654], [2.7037, -0.0, -0.0], [2.7037, 1.560982, 2.1308], [2.7037, -0.0, 4.2616], [2.7037, 1.560982, 6.3924], [2.7037, -0.0, 8.5232], [2.7037, 1.560982, 10.654], [1.35185, 2.341473, -0.0], [1.35185, 3.902455, 2.1308], [1.35185, 2.341473, 4.2616], [1.35185, 3.902455, 6.3924], [1.35185, 2.341473, 8.5232], [1.35185, 3.902455, 10.654], [-0.0, 4.682946, -0.0], [0.0, 6.243928, 2.1308], [-0.0, 4.682946, 4.2616], [0.0, 6.243928, 6.3924], [-0.0, 4.682946, 8.5232], [0.0, 6.243928, 10.654], [-1.35185, 7.024419, -0.0], [-1.35185, 8.585401, 2.1308], [-1.35185, 7.024419, 4.2616], [-1.35185, 8.585401, 6.3924], [-1.35185, 7.024419, 8.5232], [-1.35185, 8.585401, 10.654], [5.4074, -0.0, -0.0], [5.4074, 1.560982, 2.1308], [5.4074, -0.0, 4.2616], [5.4074, 1.560982, 6.3924], [5.4074, -0.0, 8.5232], [5.4074, 1.560982, 10.654], [4.05555, 2.341473, -0.0], [4.05555, 3.902455, 2.1308], [4.05555, 2.341473, 4.2616], [4.05555, 3.902455, 6.3924], [4.05555, 2.341473, 8.5232], [4.05555, 3.902455, 10.654], [2.7037, 4.682946, -0.0], [2.7037, 6.243928, 2.1308], [2.7037, 4.682946, 4.2616], [2.7037, 6.243928, 6.3924], [2.7037, 4.682946, 8.5232], [2.7037, 6.243928, 10.654], [1.35185, 7.024419, -0.0], [1.35185, 8.585401, 2.1308], [1.35185, 7.024419, 4.2616], [1.35185, 8.585401, 6.3924], [1.35185, 7.024419, 8.5232], [1.35185, 8.585401, 10.654], [8.1111, -0.0, -0.0], [8.1111, 1.560982, 2.1308], [8.1111, -0.0, 4.2616], [8.1111, 1.560982, 6.3924], [8.1111, -0.0, 8.5232], [8.1111, 1.560982, 10.654], [6.75925, 2.341473, -0.0], [6.75925, 3.902455, 2.1308], [6.75925, 2.341473, 4.2616], [6.75925, 3.902455, 6.3924], [6.75925, 2.341473, 8.5232], [6.75925, 3.902455, 10.654], [5.4074, 4.682946, -0.0], [5.4074, 6.243928, 2.1308], [5.4074, 4.682946, 4.2616], [5.4074, 6.243928, 6.3924], [5.4074, 4.682946, 8.5232], [5.4074, 6.243928, 10.654], [4.05555, 7.024419, -0.0], [4.05555, 8.585401, 2.1308], [4.05555, 7.024419, 4.2616], [4.05555, 8.585401, 6.3924], [4.05555, 7.024419, 8.5232], [4.05555, 8.585401, 10.654]]}}, {"cell": "grain with one P", "site": "in place of one Ru, 12 neighbours at 2.63–2.72 Å and the next at 3.79", "energy_from_the_grain_eV": 0.0, "k_mesh": [5, 5, 5], "energy_eV": -560375.5208441508, "stress_GPa": [[0.1826, -0.0, -0.0], [-0.0, 0.1826, -0.0], [-0.0, -0.0, 0.2581]], "total_site_moment_bohr_magnetons": 0.0, "start_made_by": "relaxation in the learned potential PET-OMat", "start_angstrom": {"symbols": ["P", "Ru", "Ru", "Ru", "Ru", "Ru", "Ru", "Ru", "Ru", "Ru", "Ru", "Ru", "Ru", "Ru", "Ru", "Ru", "Ru", "Ru", "Ru", "Ru", "Ru", "Ru", "Ru", "Ru", "Ru", "Ru", "Ru", "Ru", "Ru", "Ru", "Ru", "Ru", "Ru", "Ru", "Ru", "Ru", "Ru", "Ru", "Ru", "Ru", "Ru", "Ru", "Ru", "Ru", "Ru", "Ru", "Ru", "Ru", "Ru", "Ru", "Ru", "Ru", "Ru", "Ru", "Ru", "Ru", "Ru", "Ru", "Ru", "Ru", "Ru", "Ru", "Ru", "Ru", "Ru", "Ru", "Ru", "Ru", "Ru", "Ru", "Ru", "Ru", "Ru", "Ru", "Ru", "Ru", "Ru", "Ru", "Ru", "Ru", "Ru", "Ru", "Ru", "Ru", "Ru", "Ru", "Ru", "Ru", "Ru", "Ru", "Ru", "Ru", "Ru", "Ru", "Ru", "Ru"], "cell": [[10.8148, 0.0, 0.0], [-5.4074, 9.365892, 0.0], [0.0, 0.0, 12.7848]], "positions": [[0.000944, 0.003896, 0.004883], [0.000944, 1.553802, 2.128465], [0.000944, 0.003896, 4.251514], [0.000944, 1.561052, 6.397283], [0.000944, 0.003896, 8.543053], [0.000944, 1.553802, 10.666101], [-1.369931, 2.354693, 0.004883], [-1.349926, 3.90817, 2.13826], [-1.349024, 2.344052, 4.265485], [-1.351295, 3.905972, 6.397283], [-1.349024, 2.344052, 8.529082], [-1.349926, 3.90817, 10.656306], [-2.699707, 4.688602, 0.004883], [-2.700691, 6.247763, 2.13826], [-2.702376, 4.687062, 4.266462], [-2.703278, 6.247677, 6.397283], [-2.702376, 4.687062, 8.528105], [-2.700691, 6.247763, 10.656306], [-4.056044, 7.007177, 0.004883], [-4.064198, 8.594835, 2.128465], [-4.054806, 7.030603, 4.265485], [-4.05792, 8.591211, 6.397283], [-4.054806, 7.030603, 8.529082], [-4.064198, 8.594835, 10.666101], [2.722231, 0.015711, 0.004883], [2.703929, 1.564465, 2.135676], [2.702563, 0.002926, 4.265485], [2.70213, 1.563427, 6.397283], [2.702563, 0.002926, 8.529082], [2.703929, 1.564465, 10.65889], [1.37182, 2.354693, 0.004883], [1.351815, 3.90817, 2.13826], [1.350913, 2.344052, 4.265485], [1.353183, 3.905972, 6.397283], [1.350913, 2.344052, 8.529082], [1.351815, 3.90817, 10.656306], [0.000944, 4.686767, 0.004883], [0.000944, 6.247824, 2.135014], [0.000944, 4.687628, 4.267257], [0.000944, 6.247824, 6.397283], [0.000944, 4.687628, 8.527309], [0.000944, 6.247824, 10.659552], [-1.350971, 7.028353, 0.004883], [-1.34982, 8.58754, 2.13826], [-1.350226, 7.027923, 4.267257], [-1.351039, 8.589824, 6.397283], [-1.350226, 7.027923, 8.527309], [-1.34982, 8.58754, 10.656306], [5.408344, 0.000377, 0.004883], [5.408344, 1.565902, 2.138186], [5.408344, 0.003458, 4.266462], [5.408344, 1.564608, 6.397283], [5.408344, 0.003458, 8.528105], [5.408344, 1.565902, 10.65638], [4.056266, 2.345237, 0.004883], [4.057381, 3.905839, 2.138186], [4.054952, 2.344479, 4.266759], [4.05626, 3.906487, 6.397283], [4.054952, 2.344479, 8.527807], [4.057381, 3.905839, 10.65638], [2.701596, 4.688602, 0.004883], [2.70258, 6.247763, 2.13826], [2.704264, 4.687062, 4.266462], [2.705167, 6.247677, 6.397283], [2.704264, 4.687062, 8.528105], [2.70258, 6.247763, 10.656306], [1.352859, 7.028353, 0.004883], [1.351709, 8.58754, 2.13826], [1.352114, 7.027923, 4.267257], [1.352928, 8.589824, 6.397283], [1.352114, 7.027923, 8.527309], [1.351709, 8.58754, 10.656306], [8.094458, 0.015711, 0.004883], [8.11276, 1.564465, 2.135676], [8.114126, 0.002926, 4.265485], [8.114559, 1.563427, 6.397283], [8.114126, 0.002926, 8.529082], [8.11276, 1.564465, 10.65889], [6.760423, 2.345237, 0.004883], [6.759308, 3.905839, 2.138186], [6.761736, 2.344479, 4.266759], [6.760428, 3.906487, 6.397283], [6.761736, 2.344479, 8.527807], [6.759308, 3.905839, 10.65638], [5.408344, 4.687106, 0.004883], [5.408344, 6.248651, 2.135676], [5.408344, 4.688623, 4.266759], [5.408344, 6.250728, 6.397283], [5.408344, 4.688623, 8.527807], [5.408344, 6.248651, 10.65889], [4.057933, 7.007177, 0.004883], [4.066086, 8.594835, 2.128465], [4.056695, 7.030603, 4.265485], [4.059808, 8.591211, 6.397283], [4.056695, 7.030603, 8.529082], [4.066086, 8.594835, 10.666101]]}, "relaxed_by_dft_angstrom": {"symbols": ["P", "Ru", "Ru", "Ru", "Ru", "Ru", "Ru", "Ru", "Ru", "Ru", "Ru", "Ru", "Ru", "Ru", "Ru", "Ru", "Ru", "Ru", "Ru", "Ru", "Ru", "Ru", "Ru", "Ru", "Ru", "Ru", "Ru", "Ru", "Ru", "Ru", "Ru", "Ru", "Ru", "Ru", "Ru", "Ru", "Ru", "Ru", "Ru", "Ru", "Ru", "Ru", "Ru", "Ru", "Ru", "Ru", "Ru", "Ru", "Ru", "Ru", "Ru", "Ru", "Ru", "Ru", "Ru", "Ru", "Ru", "Ru", "Ru", "Ru", "Ru", "Ru", "Ru", "Ru", "Ru", "Ru", "Ru", "Ru", "Ru", "Ru", "Ru", "Ru", "Ru", "Ru", "Ru", "Ru", "Ru", "Ru", "Ru", "Ru", "Ru", "Ru", "Ru", "Ru", "Ru", "Ru", "Ru", "Ru", "Ru", "Ru", "Ru", "Ru", "Ru", "Ru", "Ru", "Ru"], "cell": [[10.8148, 0.0, 0.0], [-5.4074, 9.365892, 0.0], [0.0, 0.0, 12.7848]], "positions": [[0.000944, 0.003896, 0.004883], [0.000944, 1.554944, 2.128108], [0.000944, 0.003896, 4.253476], [0.000944, 1.561996, 6.397283], [0.000944, 0.003896, 8.54109], [0.000944, 1.554944, 10.666458], [-1.37172, 2.351899, 0.004883], [-1.352039, 3.907349, 2.137177], [-1.350649, 2.345357, 4.265025], [-1.352401, 3.905611, 6.397283], [-1.350649, 2.345357, 8.529541], [-1.352039, 3.907349, 10.657389], [-2.701797, 4.687396, 0.004883], [-2.702458, 6.246344, 2.137177], [-2.702256, 4.687131, 4.269682], [-2.704145, 6.2469, 6.397283], [-2.702256, 4.687131, 8.524884], [-2.702458, 6.246344, 10.657389], [-4.059358, 7.007025, 0.004883], [-4.063209, 8.594264, 2.128108], [-4.054488, 7.028544, 4.265025], [-4.057102, 8.590738, 6.397283], [-4.054488, 7.028544, 8.529541], [-4.063209, 8.594264, 10.666458], [2.720706, 0.018657, 0.004883], [2.709396, 1.567622, 2.139519], [2.704505, 0.00368, 4.265025], [2.70093, 1.562734, 6.397283], [2.704505, 0.00368, 8.529541], [2.709396, 1.567622, 10.655047], [1.373608, 2.351899, 0.004883], [1.353928, 3.907349, 2.137177], [1.352537, 2.345357, 4.265025], [1.35429, 3.905611, 6.397283], [1.352537, 2.345357, 8.529541], [1.353928, 3.907349, 10.657389], [0.000944, 4.686407, 0.004883], [0.000944, 6.247824, 2.137299], [0.000944, 4.68632, 4.266035], [0.000944, 6.247824, 6.397283], [0.000944, 4.68632, 8.528531], [0.000944, 6.247824, 10.657268], [-1.351282, 7.028533, 0.004883], [-1.349475, 8.58978, 2.137177], [-1.351359, 7.028577, 4.266035], [-1.350799, 8.590963, 6.397283], [-1.351359, 7.028577, 8.528531], [-1.349475, 8.58978, 10.657389], [5.408344, 0.002789, 0.004883], [5.408344, 1.564678, 2.139921], [5.408344, 0.00332, 4.269682], [5.408344, 1.565511, 6.397283], [5.408344, 0.00332, 8.524884], [5.408344, 1.564678, 10.654646], [4.054494, 2.344214, 0.004883], [4.056321, 3.906451, 2.139921], [4.05348, 2.343629, 4.26604], [4.057042, 3.906035, 6.397283], [4.05348, 2.343629, 8.528527], [4.056321, 3.906451, 10.654646], [2.703685, 4.687396, 0.004883], [2.704347, 6.246344, 2.137177], [2.704145, 4.687131, 4.269682], [2.706033, 6.2469, 6.397283], [2.704145, 4.687131, 8.524884], [2.704347, 6.246344, 10.657389], [1.353171, 7.028533, 0.004883], [1.351363, 8.58978, 2.137177], [1.353247, 7.028577, 4.266035], [1.352688, 8.590963, 6.397283], [1.353247, 7.028577, 8.528531], [1.351363, 8.58978, 10.657389], [8.095983, 0.018657, 0.004883], [8.107292, 1.567622, 2.139519], [8.112183, 0.00368, 4.265025], [8.115759, 1.562734, 6.397283], [8.112183, 0.00368, 8.529541], [8.107292, 1.567622, 10.655047], [6.762195, 2.344214, 0.004883], [6.760368, 3.906451, 2.139921], [6.763209, 2.343629, 4.26604], [6.759647, 3.906035, 6.397283], [6.763209, 2.343629, 8.528527], [6.760368, 3.906451, 10.654646], [5.408344, 4.689152, 0.004883], [5.408344, 6.242337, 2.139519], [5.408344, 4.690323, 4.26604], [5.408344, 6.252113, 6.397283], [5.408344, 4.690323, 8.528527], [5.408344, 6.242337, 10.655047], [4.061247, 7.007025, 0.004883], [4.065098, 8.594264, 2.128108], [4.056377, 7.028544, 4.265025], [4.05899, 8.590738, 6.397283], [4.056377, 7.028544, 8.529541], [4.065098, 8.594264, 10.666458]]}}, {"cell": "close-packed stack, pure, with no fault", "k_mesh": [17, 17, 6], "energy_eV": -141376.86864928063, "stress_GPa": [[-0.0061, -0.0, -0.0], [-0.0, -0.0061, 0.0], [-0.0, 0.0, -0.0593]], "total_site_moment_bohr_magnetons": 0.0, "start_made_by": "the ideal lattice", "start_angstrom": {"symbols": ["Ru", "Ru", "Ru", "Ru", "Ru", "Ru", "Ru", "Ru", "Ru", "Ru", "Ru", "Ru", "Ru", "Ru", "Ru", "Ru", "Ru", "Ru", "Ru", "Ru", "Ru", "Ru", "Ru", "Ru"], "cell": [[5.408, 0.0, 0.0], [2.704, 4.683465, 0.0], [0.0, 0.0, 12.786]], "positions": [[0.0, 0.0, 0.0], [6.76, 3.902888, 2.131], [1.352, 2.341733, 0.0], [5.408, 1.561155, 2.131], [2.704, 0.0, 0.0], [4.056, 3.902888, 2.131], [4.056, 2.341733, 0.0], [2.704, 1.561155, 2.131], [0.0, 0.0, 4.262], [6.76, 3.902888, 6.393], [1.352, 2.341733, 4.262], [5.408, 1.561155, 6.393], [2.704, 0.0, 4.262], [4.056, 3.902888, 6.393], [4.056, 2.341733, 4.262], [2.704, 1.561155, 6.393], [0.0, 0.0, 8.524], [6.76, 3.902888, 10.655], [1.352, 2.341733, 8.524], [5.408, 1.561155, 10.655], [2.704, 0.0, 8.524], [4.056, 3.902888, 10.655], [4.056, 2.341733, 8.524], [2.704, 1.561155, 10.655]]}, "relaxed_by_dft_angstrom": {"symbols": ["Ru", "Ru", "Ru", "Ru", "Ru", "Ru", "Ru", "Ru", "Ru", "Ru", "Ru", "Ru", "Ru", "Ru", "Ru", "Ru", "Ru", "Ru", "Ru", "Ru", "Ru", "Ru", "Ru", "Ru"], "cell": [[5.408, 0.0, 0.0], [2.704, 4.683465, 0.0], [0.0, 0.0, 12.786]], "positions": [[-0.0, 0.0, -0.0], [6.76, 3.902888, 2.131], [1.352, 2.341733, -0.0], [5.408, 1.561155, 2.131], [2.704, 0.0, -0.0], [4.056, 3.902888, 2.131], [4.056, 2.341733, -0.0], [2.704, 1.561155, 2.131], [-0.0, 0.0, 4.262], [6.76, 3.902888, 6.393], [1.352, 2.341733, 4.262], [5.408, 1.561155, 6.393], [2.704, 0.0, 4.262], [4.056, 3.902888, 6.393], [4.056, 2.341733, 4.262], [2.704, 1.561155, 6.393], [-0.0, 0.0, 8.524], [6.76, 3.902888, 10.655], [1.352, 2.341733, 8.524], [5.408, 1.561155, 10.655], [2.704, 0.0, 8.524], [4.056, 3.902888, 10.655], [4.056, 2.341733, 8.524], [2.704, 1.561155, 10.655]]}}, {"cell": "close-packed stack, pure, with a fault", "k_mesh": [17, 17, 6], "energy_eV": -141375.7587891387, "stress_GPa": [[0.8181, -0.0008, 0.0001], [-0.0008, 0.8171, -0.0001], [0.0001, -0.0001, -4.6224]], "total_site_moment_bohr_magnetons": 0.0, "start_made_by": "the ideal lattice", "start_angstrom": {"symbols": ["Ru", "Ru", "Ru", "Ru", "Ru", "Ru", "Ru", "Ru", "Ru", "Ru", "Ru", "Ru", "Ru", "Ru", "Ru", "Ru", "Ru", "Ru", "Ru", "Ru", "Ru", "Ru", "Ru", "Ru"], "cell": [[5.408, 0.0, 0.0], [2.704, 4.683465, 0.0], [-1.352, 0.780578, 12.786]], "positions": [[0.0, 0.0, 0.0], [6.76, 3.902888, 2.131], [1.352, 2.341733, 0.0], [5.408, 1.561155, 2.131], [2.704, 0.0, 0.0], [4.056, 3.902888, 2.131], [4.056, 2.341733, 0.0], [2.704, 1.561155, 2.131], [2.704, 4.683465, 4.262], [1.352, 3.902888, 6.393], [1.352, 2.341733, 4.262], [0.0, 1.561155, 6.393], [5.408, 4.683465, 4.262], [4.056, 3.902888, 6.393], [4.056, 2.341733, 4.262], [2.704, 1.561155, 6.393], [2.704, 4.683465, 8.524], [1.352, 3.902888, 10.655], [1.352, 2.341733, 8.524], [0.0, 1.561155, 10.655], [5.408, 4.683465, 8.524], [4.056, 3.902888, 10.655], [4.056, 2.341733, 8.524], [2.704, 1.561155, 10.655]]}, "relaxed_by_dft_angstrom": {"symbols": ["Ru", "Ru", "Ru", "Ru", "Ru", "Ru", "Ru", "Ru", "Ru", "Ru", "Ru", "Ru", "Ru", "Ru", "Ru", "Ru", "Ru", "Ru", "Ru", "Ru", "Ru", "Ru", "Ru", "Ru"], "cell": [[5.408, 0.0, 0.0], [2.704, 4.683465, 0.0], [-1.352, 0.780578, 12.786]], "positions": [[3.4e-05, -2e-05, 0.042559], [6.760016, 3.902878, 2.158645], [1.352034, 2.341713, 0.042559], [5.408016, 1.561146, 2.158645], [2.704034, -2e-05, 0.042559], [4.056016, 3.902878, 2.158645], [4.056034, 2.341713, 0.042559], [2.704016, 1.561146, 2.158645], [2.704011, 4.683459, 4.260442], [1.351989, 3.902894, 6.394558], [1.352011, 2.341726, 4.260442], [-1.1e-05, 1.561162, 6.394558], [5.408011, 4.683459, 4.260442], [4.055989, 3.902894, 6.394558], [4.056011, 2.341726, 4.260442], [2.703989, 1.561162, 6.394558], [2.703984, 4.683475, 8.496355], [1.351966, 3.902908, 10.612441], [1.351984, 2.341742, 8.496355], [-3.4e-05, 1.561175, 10.612441], [5.407984, 4.683475, 8.496355], [4.055966, 3.902908, 10.612441], [4.055984, 2.341742, 8.496355], [2.703966, 1.561175, 10.612441]]}}, {"cell": "close-packed stack, one P, with no fault", "k_mesh": [13, 13, 5], "energy_eV": -136244.83247540236, "stress_GPa": [[-1.4642, -0.375, -0.0], [-0.375, -0.8725, -0.0], [-0.0, -0.0, -0.4005]], "total_site_moment_bohr_magnetons": 0.0, "start_made_by": "relaxation in the learned potential PET-OMat", "start_angstrom": {"symbols": ["P", "Ru", "Ru", "Ru", "Ru", "Ru", "Ru", "Ru", "Ru", "Ru", "Ru", "Ru", "Ru", "Ru", "Ru", "Ru", "Ru", "Ru", "Ru", "Ru", "Ru", "Ru", "Ru", "Ru"], "cell": [[5.4, 0.0, 0.0], [2.7, 4.676537, 0.0], [0.0, 0.0, 12.768]], "positions": [[0.353163, 0.107798, 0.005039], [6.74223, 3.903283, 2.137003], [1.320318, 2.322595, 0.005039], [5.353699, 1.549885, 2.121008], [2.765248, 0.036242, 0.005039], [4.033075, 3.917732, 2.151709], [3.956029, 2.40537, 0.005039], [2.676148, 1.572135, 2.143945], [-0.022558, 0.005703, 4.247589], [6.732275, 3.901277, 6.389039], [1.317726, 2.341049, 4.257639], [5.372916, 1.559297, 6.389039], [2.684559, 0.006575, 4.265724], [4.023162, 3.904929, 6.389039], [4.024108, 2.34288, 4.263803], [2.671155, 1.565603, 6.389039], [-0.022558, 0.005703, 8.530488], [6.74223, 3.903283, 10.641074], [1.317726, 2.341049, 8.520438], [5.353699, 1.549885, 10.657069], [2.684559, 0.006575, 8.512353], [4.033075, 3.917732, 10.626368], [4.024108, 2.34288, 8.514274], [2.676148, 1.572135, 10.634132]]}, "relaxed_by_dft_angstrom": {"symbols": ["P", "Ru", "Ru", "Ru", "Ru", "Ru", "Ru", "Ru", "Ru", "Ru", "Ru", "Ru", "Ru", "Ru", "Ru", "Ru", "Ru", "Ru", "Ru", "Ru", "Ru", "Ru", "Ru", "Ru"], "cell": [[5.4, 0.0, 0.0], [2.7, 4.676537, 0.0], [0.0, 0.0, 12.768]], "positions": [[0.357111, 0.080323, 0.005039], [6.748891, 3.910043, 2.132947], [1.306176, 2.318179, 0.005039], [5.344982, 1.543229, 2.111176], [2.763442, 0.041456, 0.005039], [4.032707, 3.921217, 2.146085], [3.939695, 2.410819, 0.005039], [2.671734, 1.57157, 2.147818], [-0.020608, 0.007508, 4.25829], [6.735209, 3.902495, 6.389039], [1.324835, 2.33897, 4.248846], [5.377985, 1.560605, 6.389039], [2.688766, 0.011011, 4.261674], [4.027277, 3.905317, 6.389039], [4.023605, 2.344237, 4.260021], [2.675521, 1.566833, 6.389039], [-0.020608, 0.007508, 8.519788], [6.748891, 3.910043, 10.64513], [1.324835, 2.33897, 8.529232], [5.344982, 1.543229, 10.666901], [2.688766, 0.011011, 8.516404], [4.032707, 3.921217, 10.631992], [4.023605, 2.344237, 8.518057], [2.671734, 1.57157, 10.630259]]}}, {"cell": "close-packed stack, one P in layer 1 from a fault", "k_mesh": [13, 13, 5], "energy_eV": -136244.3371136464, "stress_GPa": [[0.2716, -0.0733, -0.1739], [-0.0733, 0.1671, 0.0365], [-0.1739, 0.0365, -6.1881]], "total_site_moment_bohr_magnetons": 0.0, "start_made_by": "relaxation in the learned potential PET-OMat", "start_angstrom": {"symbols": ["P", "Ru", "Ru", "Ru", "Ru", "Ru", "Ru", "Ru", "Ru", "Ru", "Ru", "Ru", "Ru", "Ru", "Ru", "Ru", "Ru", "Ru", "Ru", "Ru", "Ru", "Ru", "Ru", "Ru"], "cell": [[5.4, 0.0, 0.0], [2.7, 4.676537, 0.0], [-1.35, 0.779423, 12.768]], "positions": [[-0.012795, -0.011894, -0.003067], [6.769871, 3.852915, 2.175579], [1.201914, 2.092746, 0.023677], [5.344634, 1.529692, 2.176142], [2.954517, -0.015278, 0.023733], [4.045527, 3.926618, 2.175833], [3.904495, 2.55745, 0.022954], [2.686941, 1.545172, 2.155494], [2.687705, 4.661231, 4.26034], [1.336245, 3.876521, 6.378306], [1.328057, 2.309343, 4.262713], [-0.014532, 1.541252, 6.378252], [5.404444, 4.662093, 4.260089], [4.039721, 3.887533, 6.381138], [4.03019, 2.339532, 4.260408], [2.687683, 1.548637, 6.36399], [2.682738, 4.652032, 8.46982], [1.31259, 3.856709, 10.576513], [1.337976, 2.322208, 8.507393], [0.019759, 1.536104, 10.575091], [5.383028, 4.672089, 8.469167], [4.039879, 3.880759, 10.609017], [4.04664, 2.324996, 8.469024], [2.679731, 1.5755, 10.574792]]}, "relaxed_by_dft_angstrom": {"symbols": ["P", "Ru", "Ru", "Ru", "Ru", "Ru", "Ru", "Ru", "Ru", "Ru", "Ru", "Ru", "Ru", "Ru", "Ru", "Ru", "Ru", "Ru", "Ru", "Ru", "Ru", "Ru", "Ru", "Ru"], "cell": [[5.4, 0.0, 0.0], [2.7, 4.676537, 0.0], [-1.35, 0.779423, 12.768]], "positions": [[-0.003323, 0.00073, -0.006285], [6.77817, 3.850723, 2.171663], [1.202768, 2.101528, 0.029577], [5.343331, 1.518887, 2.166348], [2.974296, -0.017549, 0.024616], [4.045893, 3.930166, 2.175952], [3.904448, 2.580913, 0.023136], [2.689899, 1.540969, 2.142029], [2.689249, 4.657678, 4.261201], [1.334959, 3.877829, 6.384896], [1.328538, 2.30179, 4.254285], [-0.013919, 1.536995, 6.38506], [5.408514, 4.661546, 4.250105], [4.037949, 3.883267, 6.389767], [4.029102, 2.340728, 4.246414], [2.690054, 1.546474, 6.356018], [2.681853, 4.650297, 8.468266], [1.300647, 3.855213, 10.582497], [1.334436, 2.321978, 8.522671], [0.011481, 1.536316, 10.585986], [5.376946, 4.672537, 8.474907], [4.034706, 3.871191, 10.603242], [4.042721, 2.324597, 8.475334], [2.674242, 1.579157, 10.578713]]}}, {"cell": "close-packed stack, one P in layer 2 from a fault", "k_mesh": [13, 13, 5], "energy_eV": -136244.0115458052, "stress_GPa": [[0.3712, -0.1605, -0.0136], [-0.1605, -0.374, -0.0868], [-0.0136, -0.0868, -4.3448]], "total_site_moment_bohr_magnetons": 0.0, "start_made_by": "relaxation in the learned potential PET-OMat", "start_angstrom": {"symbols": ["Ru", "P", "Ru", "Ru", "Ru", "Ru", "Ru", "Ru", "Ru", "Ru", "Ru", "Ru", "Ru", "Ru", "Ru", "Ru", "Ru", "Ru", "Ru", "Ru", "Ru", "Ru", "Ru", "Ru"], "cell": [[5.4, 0.0, 0.0], [2.7, 4.676537, 0.0], [-1.35, 0.779423, 12.768]], "positions": [[0.018519, 0.010027, -0.009452], [6.852755, 4.304623, 2.106809], [1.36736, 2.298143, -0.008917], [5.417943, 1.654351, 2.134759], [2.698606, -0.041592, 0.042013], [3.967923, 3.865225, 2.139406], [4.04048, 2.337978, 0.007671], [2.707253, 1.563531, 2.139188], [2.689469, 4.689919, 4.253852], [1.352864, 3.897163, 6.34394], [1.356497, 2.354356, 4.242797], [0.00704, 1.563073, 6.366879], [5.407031, 4.649101, 4.221838], [4.051958, 3.895275, 6.356763], [4.046151, 2.341898, 4.253852], [2.698893, 1.548537, 6.351471], [2.703416, 4.674651, 8.456762], [1.338876, 3.911785, 10.573865], [1.354235, 2.336597, 8.457025], [0.019432, 1.568207, 10.653085], [5.404232, 4.67194, 8.454696], [4.068904, 3.902944, 10.573124], [4.054024, 2.3306, 8.448153], [2.699188, 1.537362, 10.574407]]}, "relaxed_by_dft_angstrom": {"symbols": ["Ru", "P", "Ru", "Ru", "Ru", "Ru", "Ru", "Ru", "Ru", "Ru", "Ru", "Ru", "Ru", "Ru", "Ru", "Ru", "Ru", "Ru", "Ru", "Ru", "Ru", "Ru", "Ru", "Ru"], "cell": [[5.4, 0.0, 0.0], [2.7, 4.676537, 0.0], [-1.35, 0.779423, 12.768]], "positions": [[0.00709, 0.002334, 0.014382], [6.832073, 4.24426, 2.124487], [1.354337, 2.333498, 0.01282], [5.407634, 1.624533, 2.128271], [2.695311, -0.026481, 0.029476], [4.01079, 3.85218, 2.130558], [4.049564, 2.335346, -0.005465], [2.71322, 1.562251, 2.129454], [2.691178, 4.679543, 4.22821], [1.353845, 3.899319, 6.340548], [1.35468, 2.358338, 4.228317], [0.005582, 1.565626, 6.363384], [5.404839, 4.653907, 4.230194], [4.049803, 3.895372, 6.362297], [4.048665, 2.335765, 4.249872], [2.701508, 1.557325, 6.355084], [2.701293, 4.685226, 8.458928], [1.347239, 3.91041, 10.557824], [1.347747, 2.339729, 8.464023], [0.019388, 1.580891, 10.682829], [5.404895, 4.677457, 8.463725], [4.066411, 3.91147, 10.571692], [4.056593, 2.33476, 8.444017], [2.699363, 1.552634, 10.569056]]}}, {"cell": "close-packed stack, one P in layer 3 from a fault", "k_mesh": [13, 13, 5], "energy_eV": -136243.76760249084, "stress_GPa": [[-0.5103, -0.3282, 0.1058], [-0.3282, -0.0722, -0.0164], [0.1058, -0.0164, -4.7133]], "total_site_moment_bohr_magnetons": 0.0, "start_made_by": "relaxation in the learned potential PET-OMat", "start_angstrom": {"symbols": ["Ru", "Ru", "Ru", "Ru", "Ru", "Ru", "Ru", "Ru", "P", "Ru", "Ru", "Ru", "Ru", "Ru", "Ru", "Ru", "Ru", "Ru", "Ru", "Ru", "Ru", "Ru", "Ru", "Ru"], "cell": [[5.4, 0.0, 0.0], [2.7, 4.676537, 0.0], [-1.35, 0.779423, 12.768]], "positions": [[-0.005544, 0.005856, 0.042471], [6.758345, 3.909459, 2.146406], [1.310727, 2.354078, 0.017418], [5.367242, 1.547163, 2.15861], [2.697771, -0.016784, 0.0118], [4.04167, 3.917369, 2.12706], [4.059246, 2.356042, 0.011644], [2.689395, 1.573002, 2.126227], [3.042887, 4.800076, 4.240991], [1.358088, 3.911099, 6.350447], [1.34412, 2.336228, 4.235815], [-0.026396, 1.555242, 6.342046], [5.457354, 4.717009, 4.235838], [4.043307, 3.919358, 6.370688], [3.976934, 2.390457, 4.237481], [2.690695, 1.575255, 6.367284], [2.689641, 4.687627, 8.44218], [1.340192, 3.892431, 10.583909], [1.330505, 2.348961, 8.453632], [-0.001053, 1.573665, 10.58245], [5.399041, 4.684122, 8.455307], [4.040114, 3.905232, 10.58273], [4.041406, 2.34686, 8.455517], [2.67735, 1.575933, 10.556031]]}, "relaxed_by_dft_angstrom": {"symbols": ["Ru", "Ru", "Ru", "Ru", "Ru", "Ru", "Ru", "Ru", "P", "Ru", "Ru", "Ru", "Ru", "Ru", "Ru", "Ru", "Ru", "Ru", "Ru", "Ru", "Ru", "Ru", "Ru", "Ru"], "cell": [[5.4, 0.0, 0.0], [2.7, 4.676537, 0.0], [-1.35, 0.779423, 12.768]], "positions": [[-0.003666, 0.006849, 0.034168], [6.778672, 3.916164, 2.153238], [1.318526, 2.362223, 0.033083], [5.354457, 1.543306, 2.15991], [2.713712, -0.015046, 0.01438], [4.05652, 3.924988, 2.114591], [4.070608, 2.363178, 0.01098], [2.685891, 1.575456, 2.119283], [3.042113, 4.74226, 4.217054], [1.362784, 3.91814, 6.350542], [1.307995, 2.307442, 4.237433], [-0.050313, 1.546734, 6.33854], [5.467615, 4.721821, 4.233102], [4.038905, 3.92897, 6.374926], [3.943187, 2.420689, 4.232989], [2.682293, 1.574839, 6.383653], [2.687142, 4.691327, 8.460677], [1.346263, 3.886683, 10.584129], [1.334058, 2.345478, 8.449432], [0.011058, 1.578436, 10.582837], [5.403694, 4.688862, 8.455425], [4.047743, 3.90451, 10.589073], [4.041311, 2.350005, 8.455716], [2.68247, 1.582427, 10.54882]]}}], "run_times": ["r²SCAN lattice constants in the DFT code (2 atoms): 54 s on 16 vCPUs (Intel Xeon).", "r²SCAN equation of state in the DFT code (2 atoms): 19 s on 16 vCPUs (AMD EPYC).", "vibrations with the learned potential PET-OMat (96 atoms): 56 s on 16 vCPUs (AMD EPYC).", "search for sites, and vibrations, with the learned potential PET-OMat (96 atoms): 94 s on 16 vCPUs (Intel Xeon).", "r²SCAN relaxation, 7 runs (24 to 96 atoms): 39 to 1,317 s each on 16 vCPUs (AMD EPYC, Intel Xeon).", "r²SCAN relaxation (24 atoms): 171 s on 60 vCPUs (AMD EPYC).", "search for states of lower symmetry with the learned potential PET-OMat (24 atoms): 30 s on 16 vCPUs (Intel Xeon)."]}